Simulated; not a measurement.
{"formula": "BaMgAu2Zn2", "space_group": "P-3m1", "property": "surface energy and work function", "of": {"face": "(0 1 -1 2)", "termination": "Au, with BaMgZn2 at 0.82 Å beneath it as cut"}, "method": {"name": "r²SCAN on a slab", "program": "dft", "known_error": "In our r²SCAN tests, work functions were 0.2 eV too low on average and up to 0.7 (37 faces of 16 crystals), and five elements' mean surface energies within 21% of measurement; compounds' are untested."}, "notes": ["The surface stress is rough: in our test on one face of a metal, it went from 0.8 to 1.9 N/m with the mesh and the thickness.", "The cut breaks 8.1 Au–Zn (2.62 to 2.74 Å), 8.1 Ba–Zn (3.59 Å), 8.1 Mg–Au (2.96 Å), 4.0 Ba–Au (3.56 Å), 4.0 Ba–Mg (3.80 Å) and 4.0 Mg–Zn (2.94 Å) bonds per nm², for the two new faces together.", "The slab is bare and stoichiometric. A learned potential (PET-OMat) chose its cut and starting positions, from which r²SCAN relaxed it. A reconstruction may have been missed, and no other thickness was tried.", "The values leave out spin–orbit coupling."], "caution": "Some of these results are doubtful; see the notes after them.", "values": {"surface_energy_J_per_m2": 0.74, "work_function_eV": 3.14, "tensile_surface_stress_averaged_over_directions_N_per_m": 0.3, "outer_atoms_move_out_from_slab_middle_A": {"Au": -0.42}}, "structure": {"cell": {"a": 4.529, "c": 7.608}, "sites": [["Ba", "1a", 0, 0, 0], ["Mg", "1b", 0, 0, 0.5], ["Au", "2d", "1/3", "2/3", 0.3169], ["Zn", "2d", "1/3", "2/3", 0.6769]], "relaxed_in": "r²SCAN", "starting_structure": "a calculated one from the Alexandria database", "slab": {"atoms": 30, "thickness_A": 13.7, "surface_cell": {"a": 4.53, "b": 10.93, "gamma": 90.0}}}, "ground_state": {"method": "r²SCAN", "program": "dft", "energy_above_hull_meV_per_atom": 0, "magnetic_order": "none"}, "notes_on_the_results": {"notes": ["Those differ slightly, which adds to the error of any difference between the runs, and can by itself fail a check."]}, "run_times": {"this_property": ["The learned potential PET-OMat, first guess at the structure, which DFT may not use (6 atoms): 10 s on 4 vCPUs (Intel Xeon).", "The learned potential PET-OMat, screening and relaxations of candidate slabs, 3 runs (at most 112 atoms): from 31 s (1 face) to 3.8 min (12 faces) on 16 vCPUs (AMD EPYC), summing to 4.8 min.", "r²SCAN relaxation in a fixed cell, 4 runs (cell with vacuum): from 17 s (12 atoms, 64 k-points, 4 steps) to 1.8 min (30 atoms, 32 k-points, 5 steps) on 16 vCPUs, summing to 3.3 min.", "r²SCAN single point, 3 runs: from 17 s (12 atoms, 756 k-points) to 33 s (30 atoms, 60 k-points, cell with vacuum) on 16 vCPUs (AMD EPYC), summing to 79 s.", "r²SCAN single point, 4 runs: from 23 s (6 atoms, 1,296 k-points) to 2.2 min (6 atoms, 1,632 k-points) on 4 vCPUs (Intel Xeon), summing to 4.6 min.", "r²SCAN single point (24 atoms, 84 k-points, cell with vacuum): 93 s on 16 vCPUs (AMD EPYC).", "Together these used 3.3 vCPU-hours.", "These runs were for 4 cuts of its faces together."]}}